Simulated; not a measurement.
{"formula": "Tb5O4(SeO3)2Cl3", "space_group": "C2/m", "property": "a calculation that gave no result", "of": {"calculation": "a search for hops in a learned potential", "settings": {"ion": "Tb", "by": "interstitial"}}, "method": {"name": "a search for hops in a learned potential, for the crystal as relaxed in r²SCAN", "program": "UPET 0.3.1, and our DFT code"}, "notes": ["The remaining notes are on the crystal's structure and ground state.", "Tb is calculated as trivalent, with its 4f electrons held in the core, so their moment and levels are left out. Its PAW file is pslibrary's, regenerated with an added f projector that was set by agreement with VASP.", "Tb's filled 4f level can really lie above the anions' bands, and narrow the gap greatly.", "The gap in r²SCAN is usually too narrow, unless a real 4f level lies inside it."], "structure": {"cell": {"a": 12.186, "b": 5.455, "c": 9.811, "beta": 90.62}, "sites": [["Tb", "2a", 0, 0, 0], ["Tb", "4i", 0.2876, 0, 0.8961], ["Tb", "4i", 0.4012, 0, 0.235], ["Se", "4i", 0.0923, 0, 0.3159], ["Cl", "2d", 0, 0.5, 0.5], ["Cl", "4i", 0.1641, 0, 0.6497], ["O", "4i", 0.2257, 0, 0.2843], ["O", "8j", 0.0563, 0.2375, 0.2048], ["O", "8j", 0.1441, 0.2543, 0.9408]], "relaxed_in": "r²SCAN", "starting_structure": "a calculated one from the Materials Project"}, "ground_state": {"method": "r²SCAN", "program": "our DFT code", "energy_above_hull_meV_per_atom": 1, "magnetic_order_without_4f_moments": "none"}, "notes_on_the_results": {"notes": ["No barrier is given for interstitial Tb, since the search in the learned potential failed to reach the saddle of a hop that may decide the barrier. So DFT had no sound path to calculate. The search ran in the learned potential PET-OMat, in a supercell of 60 atoms that repeats every 9.8 Å, with the crystal's lattice held. The interstitial and its saddles were then relaxed again in a cell of 300 atoms (15.7 Å), whose energies are given. The potential has no notion of charge. The interstitial can rest in several forms. Form A is at (0.09, 0.10, 0.37), with 3 O at 2.13 to 2.33 Å, 4 Cl at 2.71 to 2.97 Å and 1 Se at 2.73 Å (1 atom of Se has moved 2.3 Å). Form B, which is 0.10 eV higher, is at (0.14, 0.25, 0.40), with 2 O at 2.14 to 2.19 Å, 3 Cl at 2.64 to 2.74 Å and 1 Se at 2.75 Å (1 atom of Se has moved 1.5 Å). Form C, which is 0.75 eV higher, is at (0.28, 0.26, 0.54), with 1 O at 2.03 Å, 1 more O at 2.49 Å and 4 Cl at 2.59 to 2.83 Å (3 atoms of Cl and O have moved up to 1.2 Å). Form D, which is 1.63 eV higher, is at (0.32, 0.04, 0.53), with 3 O at 2.25 to 2.49 Å, 3 Cl at 2.59 to 2.80 Å and 1 Se at 2.71 Å (1 atom of O has moved 1.0 Å). Form E is 1.80 eV higher, F is 2.99 eV higher and G is 3.37 eV higher. Energies are counted from the interstitial's lowest form. The interstitial's lowest hops are one from form A to form B, of 1.01 Å, with its saddle at 0.10 eV; one from form B to form B, of 2.70 Å along b, at 1.88 eV in the smaller cell; one from form B to form C, of 3.52 Å, at 2.18 eV; one from form C to form C, of 1.04 Å, at 2.46 eV in the smaller cell; one from form C to form D, of 1.71 Å, at 2.86 eV. A saddle that is given only for the smaller cell couldn't be followed into the larger. Of 40 candidate hops, 10 were followed to a saddle, and 2 of those proved to be several hops in a row. As the potential relaxes them, without DFT, the hops that it followed to a saddle cross the crystal along b at 2.46 eV, which is at best an upper limit. That figure doesn't count as a value. Halfway along, and roughly relaxed by the potential in the smaller cell, 3 hops whose saddles weren't reached lie at 1.32 eV, 1.57 eV and 1.79 eV. The search broke down there, so that is no result. One of their bands had its highest image at 33.77 eV when given up, which is no result either. Every barrier, place, length and energy here, but the perfect crystal's, comes from structures that the learned potential relaxed and DFT didn't. Fixed settings of the search for hops, unless a run says otherwise: BFGS relaxes the defect's forms to 0.015 eV/Å or for 150 steps, whichever comes first. Each hop is first relaxed halfway along, in up to 5 of the roomiest ways past the atoms in between. Only hops that may bear on a barrier, and a few more, get a band, by one of those ways. Another way gets one only if its middle lies below that band's top, so a lower way can be missed. A band starts with 5 to 9 images between its ends, and has springs of 1 eV/Å² and the improved tangent. FIRE moves it to 0.3 eV/Å or for 25 steps, and then, with its top image climbing and looser limits for the others, to 0.04 eV/Å or for 80 steps. A band that passes a resting place is split there. A top image that hasn't settled is then moved on its own, by BFGS. A hop is given up if its ends relax to other places, if over 0.12 eV/Å is left on its top image, or if an atom jumps over 2.2 Å between images. In a larger cell BFGS relaxes each form and saddle to 0.01 eV/Å or for 110 steps, with a saddle kept from moving along its unstable mode, or along its band if none is found. It counts as lost there if its fastest atom's distance to one of its 4 nearest neighbours changes by over 0.3 Å. Any band still running 120 minutes into the search is stopped, and so is any relaxation at 180 minutes. Fixed settings of the denser bands in PET-OMat: up to 12 hops that still have no saddle, and may decide the easiest path or the barrier that was asked for, get such bands from two starts, and keep the lower. Those have 7 to 35 images between their ends, whatever number the run has set, and springs of 5 eV/Å². FIRE moves them whole for up to 250 steps, and only then do their top images climb, by BFGS. They are given up 220 minutes into the search, and in this potential the search's other two limits on time are 180 minutes longer than usual. Within one search, any second potential only recalculates the energies, with no atom moved, and its figures aren't given here."]}, "run_times": {"this_calculation": ["The learned potential PET-OMat, relaxations and nudged elastic bands for an interstitial's hops, then single points of the smaller cell in MACE-MPA-0 (61 atoms, at least 10 paths, minima and saddles relaxed again with 301 atoms): 4.2 h on 16 vCPUs (AMD EPYC)."]}}